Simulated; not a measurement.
{"formula": "K2AgCaF6", "space_group": "P4/mmm", "property": "magnetic ordering temperature, exchange couplings and magnons", "method": {"name": "r²SCAN linear response, with a classical Monte Carlo", "program": "The DFT code and UppASD 6.0.2"}, "notes": ["These values belong to the calculated collinear order, which may well not be the real one, and another order would have others.", "The spins are turned slightly, with all the electrons free to relax, and the energy is mapped on E = −Σ J e·e over pairs of unit vectors, so a positive J favours parallel spins.", "The model leaves out anisotropy, which can hold a collinear order against a small gain.", "The Curie–Weiss temperature is much rougher than an ordering temperature, and can have the wrong sign where couplings compete.", "A coupling's neighbours are the number of such pairs that an atom of its first site has, on average.", "An element's sites are numbered as they come in the structure.", "The remaining notes are on the crystal's structure and ground state.", "Without a U, r²SCAN can turn an insulating oxide or halide with moments into a metal.", "r²SCAN can give a metal moments that are too large, or that the real one lacks, and can choose the wrong order."], "caution": "Some of these results are doubtful; see the notes after them.", "values": {"neel_temperature_K": null, "mean_field_temperature_K": null, "curie_weiss_temperature_K": 272, "model_keeps_the_order": false, "magnon_bandwidth_meV": null, "mean_spins_with_what_they_induce_μB": {"Ag": 0.97}, "chief_couplings": [{"pair": "Ag–Ag", "distance_Å": 4.4, "neighbours": 4, "spins": "parallel", "J_meV": 32.2}, {"pair": "Ag–Ag", "distance_Å": 6.22, "neighbours": 4, "spins": "parallel", "J_meV": -5.1}, {"pair": "Ag–Ag", "distance_Å": 8.79, "neighbours": 4, "spins": "parallel", "J_meV": -8.8}, {"pair": "Ag–Ag", "distance_Å": 9.73, "neighbours": 8, "spins": "opposed", "J_meV": -0.12}, {"pair": "Ag–Ag", "distance_Å": 13.19, "neighbours": 4, "spins": "parallel", "J_meV": -2.9}]}, "structure": {"cell": {"a": 4.395, "c": 8.68}, "sites": [["K", "2g", 0, 0, 0.2354], ["Ag", "1c", 0.5, 0.5, 0], ["Ca", "1d", 0.5, 0.5, 0.5], ["F", "2e", 0, 0.5, 0.5], ["F", "2f", 0, 0.5, 0], ["F", "2h", 0.5, 0.5, 0.2449]], "relaxed_in": "r²SCAN", "starting_structure": "a calculated one from the Alexandria database"}, "ground_state": {"method": "r²SCAN", "program": "dft", "energy_above_hull_meV_per_atom": 41, "magnetic_order": "antiferromagnetic", "kind_of_order_is_decided_in_this_method": false}, "notes_on_the_results": {"notes": ["An oxide or a halide without a gap is often a false metal, whose couplings can be far from the real crystal's.", "In this calculation it is a metal. The moment on F2 (0.11 μB) counts as induced, and not as a spin. Induced moments are by Hirshfeld's partitioning. Divalent silver is like divalent copper, for which KCuF₃ came out over four times too warm, and it has hardly been tested here.", "All of one atom's couplings add up to: Ag +72.0 meV. In such a sum each counts as positive where it favours this order. The model fades them out between 12 and 24 Å, and each sum is of the faded ones, though the chief couplings are given whole. In the model, parallel spins lie 0.80 meV per spin above this order, with the structure held.", "Cooled in UppASD, the model ends in a spiral or canted state, 7.2 meV per spin below this order. That gain is 16.8% of the cooled state's energy. In that state the Ag–Ag pairs at 4.40 Å that are parallel in this order have a mean cosine of +0.62, and the Ag–Ag pairs at 8.79 Å that are parallel in this order have a mean cosine of −0.22.", "In a classical Monte Carlo (UppASD) the cooled state orders at 91 K, against 330 K in mean field. Since that state isn't the collinear order that was calculated, neither of its temperatures is given as a value. Couplings from small turns may not hold so far from the calculated order, so they suggest only that turning some spins would lower it. In one direction its order has next to no stiffness, since its layers or chains are hardly coupled or since couplings cancel, and a lone layer or chain of such spins never quite orders. So the Monte Carlo's figure is only an estimate: the temperature at which the order spreads across the finite sample that was simulated, or across one of its layers. Whether and where the real crystal orders would depend on its anisotropy and on quantum fluctuations, which are left out.", "The response is on a k-mesh of 363 points, with a smearing of 0.1 eV.", "A metal's distant couplings converge slowly. In our test on 142 metals of up to 16 atoms, by the force theorem, a k-mesh 1.5 times as fine, with the couplings faded out by 36 Å, changed the mean-field temperature by a median 1%. It changed those stiffnesses and magnon speeds that we would give as values by a median 3%, and one in ten by over 14%, and it reversed the order's stability against small turns in 9 of the metals.", "The remaining notes are on the crystal's structure and ground state.", "The magnetic order is undecided, since the lowest states are too close to rank with confidence."]}, "run_times": {"this_property": ["r²SCAN single point (20 atoms, 50 k-points, spin-polarised, light settings): 15 s on 4 vCPUs (Intel Xeon).", "r²SCAN single point with exchange couplings (20 atoms, 363 k-points, spin-polarised): 3.2 min on 16 vCPUs (Intel Xeon).", "UppASD, classical Heisenberg Monte Carlo temperature scan with the model's ground state (2 spins and 348 couplings per cell, supercells of some thousands of spins): 9.3 min on 2 vCPUs (Intel Xeon).", "Together these used 70 vCPU-minutes."]}}